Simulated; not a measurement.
{"formula": "Mg23Ga6", "space_group": "Fm-3m", "property": "orbital make-up of the electronic states", "method": {"name": "r²SCAN, with Löwdin's projections of the states", "program": "our DFT code", "known_error": "In our tests on 61 crystals, our DFT code and VASP agreed within 0.05 eV on a centre and 1 point on a share nine times in ten, but another choice of orbitals often changes a share by 10 to 60% of itself, and typically moves a centre by 0.1 eV, or by 0.3 for an early metal's d and 0.7 for a metal's p."}, "notes": ["Our DFT code projects the states on free atoms' orbitals, made orthogonal by Löwdin's method, and our own script averages over energy, so counts and shares are approximate.", "A shell's centre is the mean energy of the middle 80% of its filled states, over all its element's atoms, and its marks are the means around their 10% and 90% points. Its count includes its share of the bonds, so a formally empty shell has one too.", "Energies are from the Fermi level, and states are counted down to −17 eV. A shell may have gaps between its marks, so its centre is a mean and needn't be a level. Weight in a distant band can pull a mark far out, and the centre too.", "Densities of states are of both spins, and are converged to about 5%, except beside narrow peaks and in dips. Those at the Fermi level are averaged over about 0.1 eV, so beside a steep edge they take in its tail."], "caution": "Some of these results are doubtful; see the notes after them.", "structure": {"cell": {"a": 13.666}, "sites": [["Mg", "4a", 0, 0, 0], ["Mg", "8c", 0.25, 0.25, 0.25], ["Mg", "32f", 0.3795, 0.3795, 0.3795], ["Mg", "48h", 0, 0.173, 0.173], ["Ga", "24e", 0.268, 0, 0]], "relaxed_in": "r²SCAN", "starting_structure": "a calculated one from the Alexandria database"}, "values": {"filled_shells": {"Ga 4s": {"electrons_per_atom": 1.7, "centre_eV": -6.63, "lower_mark_eV": -8.2, "upper_mark_eV": -2.3}, "Ga 4p": {"electrons_per_atom": 3.9, "centre_eV": -2.54, "lower_mark_eV": -4.7, "upper_mark_eV": -0.7}}, "states_at_the_fermi_level_per_eV_per_atom": 0.37, "mean_states_per_eV_per_atom_in_ranges_from_the_fermi_level": {"−1.5 to 0 eV": 0.37, "−0.3 to 0 eV": 0.4, "0 to 0.3 eV": 0.33, "0 to 1.5 eV": 0.36}, "shares_at_the_fermi_level_percent": {"Ga 4p": 27, "Ga 4s": 3, "the rest": 70}, "states_at_the_fermi_level_per_eV_per_atom_of_its_element": {"Ga 4s": 0.054, "Ga 4p": 0.48}}, "ground_state": {"method": "r²SCAN", "program": "our DFT code", "energy_above_hull_meV_per_atom": 58, "magnetic_order": "none"}, "notes_on_the_results": {"notes": ["Within 1.5 eV of the Fermi level the density of states, per eV and atom and averaged over about 0.1 eV, is highest (0.44) at −1.10 eV. Within 1.5 eV of the Fermi level it is lowest (0.24) at −0.80 eV.", "The rest of the states lies in shells that aren't named, such as most elements' outer s, or in no orbital, as between the atoms. At the Fermi level it is so large that the named shells are a poor description. Most metals' empty p shells aren't projected on, so their neighbours' counts and shares take in part of that weight."]}, "run_times": {"this_property": ["Our DFT code, r²SCAN single point with density of states (29 atoms, 5×5×5 k-mesh, 9×9×9 k-mesh for the density of states): 59 s on 16 vCPUs (Intel Xeon)."]}}